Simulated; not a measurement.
{"formula": "Li3AuS2", "space_group": "Ibam", "property": "refractive index and optical absorption", "method": {"name": "r²SCAN by independent particles, moved to HSE06's gap, without excitons, local fields, phonons or spin–orbit coupling", "program": "dft", "known_error": "In our tests on 54 crystals with direct gaps over 1.2 eV, it missed the refractive index measured below the gap by 3% on average, while Abbe numbers were about a quarter too high, and absorption near the edge was often only half the measured."}, "notes": ["If p, d or f levels of Au form a band edge, spin–orbit coupling mixes them, which can brighten a weak or forbidden transition, though not one that parity forbids, and can shrink the spread between polarisations.", "The onsets share the error of HSE06's gap. In our tests on 150 semiconductors to which it gave 1 to 4 eV, HSE06 missed the measured gap by 0.3 eV on average, and was up to about 1 eV too narrow in ionic ones.", "Coordinates of k are in the reciprocal axes of the conventional cell.", "The remaining notes are on the crystal's structure and ground state.", "The gap in r²SCAN is typically 20 to 30% too narrow, by our tests.", "With spin–orbit coupling a gap in r²SCAN is usually too narrow, so it needn't be nearer the real one than the gap without."], "caution": "Some of these results are doubtful; see the notes after them.", "values": {"refractive_index_at_long_wavelengths": 2.3, "electronic_permittivity": 5.31, "refractive_index_at_589_nm": 2.43, "refractive_index_at_589_nm_by_polarisation": {"along a": 2.43, "along b": 2.41, "along c": 2.46}, "birefringence_at_long_wavelengths": 0.018, "birefringence_at_589_nm": 0.044, "abbe_number": 13, "onset_of_direct_absorption_at_1_per_μm_eV": 3.37, "onset_above_band_gap_eV": 0.57, "onset_of_direct_absorption_at_10_per_μm_eV": 3.83, "direct_absorption_at_589_nm_per_μm": 0, "efficiency_of_an_ideal_solar_cell_0.5_μm_thick_by_direct_absorption_percent": 2.3}, "structure": {"cell": {"a": 5.786, "b": 11.268, "c": 6.295}, "sites": [["Li", "4a", 0, 0, 0.25], ["Li", "8g", 0, 0.2723, 0.25], ["Au", "4d", 0.5, 0, 0], ["S", "8j", 0.2069, 0.1411, 0]], "relaxed_in": "r²SCAN", "starting_structure": "a measured one from the Crystallography Open Database"}, "ground_state": {"method": "r²SCAN", "program": "dft", "energy_above_hull_meV_per_atom": 0, "magnetic_order": "none"}, "notes_on_the_results": {"notes": ["Every transition is moved up by 0.42 eV, which makes the least direct gap 2.81 eV, as in HSE06. That is also its band gap.", "The transition across r²SCAN's least direct gap, at the zone-boundary point k = (0, 1, 0), is weak: its Kane energy 2|p|²/m is 0.27 eV, as a mean over polarisations (0.00 along a, 0.82 along b and 0.00 along c). The first transition at that point whose mean Kane energy is 1 eV or more lies 0.76 eV higher.", "Direct absorption that is under 1 per μm, but can still matter in a thick piece, begins at the least direct gap of 2.81 eV.", "Some polarisation reaches 1 per μm at 3.31 eV, and at 3.78 eV all of them do, a spread of 0.48 eV. By axis, it is first reached at 3.31 eV along a, 3.78 eV along b and 3.45 eV along c.", "Up to 10 eV, the mean ε₂, smoothed, has peaks of 7.0 at 4.7 eV and 9.7 at 6.2 eV.", "Sunlight (AM1.5G) offers 3.0 mA/cm² above the band gap of 2.81 eV, of which a film 500 nm thick on a mirror, with no reflection at its front, absorbs 1.0. With only the radiative loss of a perfect absorber with that gap, a film's efficiency would be 2.3%.", "Spin–orbit coupling, which is left out, narrows the least direct gap by 0.20 eV, and may move the onsets by as much. The Abbe number would be lower, with the edge so near to blue light.", "The remaining notes are on the crystal's structure and ground state.", "Learned potentials relaxed some other structures of this formula and put them higher, and DFT didn't calculate them, so one may still be lower."]}, "run_times": {"this_property": ["HSE06 single point (12 atoms, 48 k-points): 12 s on 16 vCPUs (AMD EPYC).", "r²SCAN single point with independent-particle optics, 2 runs (12 atoms, 75 k-points): 8 s (1 k-point for the optics, 19 empty bands) and 77 s (42 empty bands) on 4 vCPUs (AMD EPYC).", "Together these used 8.9 vCPU-minutes."]}}